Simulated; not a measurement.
{"formula": "CsBe2Br5", "space_group": "C2", "property": "band gap", "method": {"name": "HSE06, without phonons or spin–orbit coupling, but for the values that name the coupling", "program": "dft"}, "notes": ["The change that spin–orbit coupling makes to the gap is from HSE06 made self-consistent with it."], "values": {"band_gap_eV": 6.12, "gap_type": "direct", "valence_top_at": "Γ", "conduction_bottom_at": "Γ", "least_direct_gap_eV": 6.12, "band_gap_with_spin_orbit_eV": 5.94, "least_direct_gap_with_spin_orbit_eV": 5.94}, "structure": {"cell": {"a": 11.143, "b": 5.513, "c": 7.593, "beta": 100.72}, "sites": [["Cs", "2a", 0, 0, 0], ["Be", "4c", 0.1655, 0.6864, 0.587], ["Br", "2b", 0, 0.916, 0.5], ["Br", "4c", 0.1653, 0.501, 0.8302], ["Br", "4c", 0.1801, 0.4509, 0.3575]], "relaxed_in": "r²SCAN+rVV10", "starting_structure": "a guess, made by putting other elements into another crystal's structure, and relaxing or resizing it with learned potentials"}, "ground_state": {"method": "r²SCAN+rVV10", "program": "dft", "energy_above_hull_meV_per_atom": 0, "band_gap_eV": 5.49, "magnetic_order": "none"}, "notes_on_the_results": {"on_the_method": {"known_error": "In our tests on 19 halides to which it gave over 6 eV, HSE06 was 2 eV narrower than the measured gap on average."}}, "run_times": {"this_property": ["HSE06 single point with band energies (8 atoms, 30 k-points, bands at 5 k-points): 6 s on 16 vCPUs (AMD EPYC).", "r²SCAN+SOC single point with band energies (8 atoms, 30 k-points, with a search for the band edges over many further k-points): 20 s on 16 vCPUs (Intel Xeon).", "HSE06+SOC single point with band energies (8 atoms, 30 k-points, bands at 1 k-point): 25 s on 16 vCPUs (AMD EPYC).", "r²SCAN single point, 2 runs (8 atoms): 7 s (36 k-points) and 19 s (192 k-points) on 4 vCPUs (Intel Xeon).", "r²SCAN single point with band energies, 3 runs (8 atoms, 36 k-points): from 11 s (bands at 27 k-points) to 20 s (bands at 87 k-points) on 4 vCPUs (Intel Xeon), summing to 43 s.", "Together these used 18 vCPU-minutes."]}}